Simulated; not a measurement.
{"formula": "K2V2O5", "space_group": "C2/m", "property": "refractive index and optical absorption", "method": {"name": "r²SCAN+U by independent particles, moved to HSE06's gap, without excitons, local fields, phonons or spin–orbit coupling", "program": "dft", "known_error": "We have no test on magnets, and in our tests on 54 other crystals with direct gaps over 1.2 eV, it missed the refractive index measured below the gap by 3% on average."}, "notes": ["In a magnet one shift for all transitions is crude, and those within an ion's own shell, which colour many such crystals, are missing.", "The onsets share the error of HSE06's gap. In our tests on seven magnetic oxides of Ti or V, HSE06's gap was 0.9 to 2.2 eV wider than the measured one.", "The remaining notes are on the crystal's structure and ground state.", "r²SCAN+U can choose the wrong magnetic order, or give one to a crystal that really has none.", "A U can give moments to a compound with one d electron that really has none, as it does the metal SrVO₃, and VO₂, whose ions really pair."], "structure": {"cell": {"a": 10.847, "b": 3.848, "c": 6.537, "beta": 101.34}, "sites": [["K", "4i", 0.4078, 0, 0.6686], ["V", "4i", 0.1497, 0, 0.8978], ["O", "2a", 0, 0, 0], ["O", "4i", 0.1321, 0, 0.6396], ["O", "4i", 0.3228, 0, 0.0335]], "relaxed_in": "r²SCAN+U (U = 1 eV on V)", "starting_structure": "a calculated one from the Alexandria database"}, "values": {"refractive_index_at_long_wavelengths": 1.89, "electronic_permittivity": 3.59, "refractive_index_at_589_nm": 1.95, "refractive_index_at_589_nm_by_polarisation": {"along b": 1.92, "nearly perpendicular to the bc plane": 1.94, "at 9° from c": 2.0}, "birefringence_at_long_wavelengths": 0.101, "birefringence_at_589_nm": 0.078, "abbe_number": 19, "onset_of_direct_absorption_at_1_per_μm_eV": 3.4, "onset_above_band_gap_eV": 0.15, "onset_of_direct_absorption_at_10_per_μm_eV": 3.51, "direct_absorption_at_589_nm_per_μm": 0, "efficiency_of_an_ideal_solar_cell_0.5_μm_thick_by_direct_absorption_percent": 1.6}, "ground_state": {"method": "r²SCAN+U", "program": "dft", "energy_above_hull_meV_per_atom": 18, "magnetic_order": "antiferromagnetic"}, "notes_on_the_results": {"notes": ["Every transition is moved up by 1.55 eV, which makes the least direct gap 3.38 eV, as in HSE06. The band gap in HSE06 is 3.25 eV, and without phonons nothing is absorbed between the two.", "The transition across r²SCAN+U's least direct gap is weak: its Kane energy 2|p|²/m is 0.02 eV, as a mean over polarisations. No transition at that point up to 3.0 eV higher has a mean Kane energy of 1 eV.", "Some polarisation reaches 1 per μm at 3.38 eV, and at 3.49 eV all of them do, a spread of 0.11 eV. The first polarisation lies at 21° from a and the last at 45° from c, 77° apart.", "Up to 10 eV, the mean ε₂, smoothed by 0.1 eV, has 6 peaks, of which the lowest in energy and the most prominent are 1.6 at 3.6 eV, 1.4 at 4.2 eV, 4.6 at 7.1 eV and 4.3 at 9.4 eV."]}, "run_times": {"this_property": ["HSE06 single point with band energies (18 atoms, 30 k-points, bands at 9 k-points, spin-polarised): 38 s on 16 vCPUs (Intel Xeon).", "r²SCAN+U single point with independent-particle optics (18 atoms, 150 k-points, 75-point k-mesh for the optics, 151 bands, k·p interpolation between the k-points, spin-polarised): 40 s on 16 vCPUs (Intel Xeon).", "r²SCAN+U single point with independent-particle optics (18 atoms, 150 k-points, 1 k-point for the optics, 47 empty bands, spin-polarised): 32 s on 16 vCPUs (Intel Xeon).", "Together these used 29 vCPU-minutes."]}}